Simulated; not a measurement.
{"formula": "NpH2Br8", "space_group": "C2/m", "property": "magnetic ground state among collinear orders", "method": {"name": "r²SCAN+rVV10", "program": "dft", "known_error": "On compounds of Ce, Yb and the actinides in our tests, it told rightly whether a magnet has a net moment or is an antiferromagnet in 29 of 41, and gave moments to 30 of 43 that have no magnetic order."}, "notes": ["The moments are spins alone, and a site's is that within a sphere whose radius is about 0.4 of its atom's shortest bond.", "A label such as Br1 counts that element's sites, in the structure's order.", "The values with spin–orbit coupling rest on a further run, with no atom moved and the spins started along c. All the others leave it out. A small change in an actinide's spin doesn't show that the coupling matters little.", "A partly filled 5f shell has several states in r²SCAN, and a calculation can end in one that is up to 0.1 eV per atom above the lowest, with another gap and another ranking of the magnetic orders.", "The moments on neptunium are the spins alone, without the orbital moment, which opposes the spin and is usually as large or larger. The real moments on neptunium, and their order, may be quite different, or they may vanish.", "r²SCAN puts the filled 5f levels of neptunium too high and the empty ones too low, so the real gap may be much wider than r²SCAN's, as it was by 1.5 to 2 eV in our tests of three dioxides."], "caution": "Some of these results are doubtful; see the notes after them.", "structure": {"cell": {"a": 13.36, "b": 7.797, "c": 6.321, "beta": 89.69}, "sites": [["Np", "2a", 0, 0, 0], ["H", "4i", 0.2374, 0, 0.2989], ["Br", "4i", 0.1625, 0, 0.769], ["Br", "4i", 0.3442, 0, 0.2903], ["Br", "8j", 0.0784, 0.2373, 0.2413]], "relaxed_in": "r²SCAN+rVV10", "starting_structure": "a calculated one from the Open Quantum Materials Database"}, "values": {"magnetic_order": "antiferromagnetic", "kind_of_order_is_decided_in_this_method": true, "net_moment_μB_per_formula_unit": 0.0, "site_moments_μB": {"Np": [1.69, -1.69], "Br1": [0.1, -0.1], "Br3": [0.1, -0.1]}, "with_spin_orbit": {"sizes_of_spin_moments_μB": {"Np": 1.48}}, "without_it_on_the_same_k_points": {"sizes_of_spin_moments_μB": {"Np": 1.69}}, "list_of_orders": [{"order": "the ground state's order (spins opposed in all of the Np–Np pairs at 6.32 Å and half at 7.73 Å)", "energy_meV_per_magnetic_atom": -1.3}, {"order": "spins opposed in all of the Np–Np pairs at 6.32 Å and all at 7.73 Å", "energy_meV_per_magnetic_atom": -1.2}, {"order": "spins opposed in none of the Np–Np pairs at 6.32 Å and half at 7.73 Å", "energy_meV_per_magnetic_atom": -1.1}, {"order": "spins opposed in none of the Np–Np pairs at 6.32 Å and all at 7.73 Å", "energy_meV_per_magnetic_atom": -0.8}, {"order": "parallel spins", "energy_meV_per_magnetic_atom": 0}]}, "ground_state": {"method": "r²SCAN+rVV10", "program": "dft", "energy_above_hull_meV_per_atom": 46}, "notes_on_the_results": {"notes": ["By their coarse meshes of k-points, the list's energies can be several meV off.", "The crystal's relaxation moved far from the starting structure.", "Spins are opposed in all of the Np–Np pairs at 6.32 Å and in half at 7.73 Å. The spins form alternating (111) layers, 4.6 Å apart. With its spins parallel, the net moment is 1.00 μB per formula unit, which counts the spin outside the spheres too.", "This is the lowest state found from 11 collinear starts. The list's distances and energies, per Np, are from rougher runs with fewer k-points, on the structure relaxed from parallel spins. With the full k-points, and relaxed only where that promised a gain, this state lies 1.2 meV per Np below parallel spins. Relaxing this order promised next to no gain, so its structure is the one to which the parallel start relaxed. The list leaves out further states, from −0.6 up."]}}